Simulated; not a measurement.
{"material": "amorphous Ti₀.₉Sc₀.₁O₁.₉₅ on GaN", "family": "amorphous insulators on GaN and silicon carbide", "design": {"channel": "GaN", "host": "Ti", "guest": "Sc", "share": 0.1, "nitrogen": 0}, "what": "one periodic stack of amorphous Ti₀.₉Sc₀.₁O₁.₉₅ and GaN(0001), with two interfaces", "formula": "Ga120Sc4Ti34H18N120O83", "method": "Quenched from the melt with the learned potential PET-MAD, and partly relaxed in r²SCAN with the channel's inner planes held. The barriers use this stack's line-up, HSE06 edges for the channel, and dielectric-dependent PBE0 edges for the vibrating glass. The channel is two mirrored halves, whose backs are capped with hydrogen and face each other across a gap.", "check_against_measurements": {"summary": "Barriers for holes were compared with 18 photoemission values from three groups, mostly of simple oxides on GaN. A change of insulator within one group's values was 0.63 eV off, against 1.03 eV for predicting no change, but among the metal oxides alone it was hardly better than predicting no change. Barriers for electrons failed the same check (1.6 eV off, no better than no change), and oxynitrides, the interface's own dipole and the other properties are unchecked.", "properties": {"barrier for holes": {"bar": "missed, with an error in a change of 0.63 eV, where 0.5 was allowed and predicting no change gives 1.03", "least_change_taken_as_resolved": "0.65 eV"}}, "failed": {"barrier for electrons": "an error in a change of 1.63 eV, against a bar of 0.50 and 1.60 for predicting no change"}}, "known_limit": "Against 12 measured cases on GaN and SiC, ten of this method's conduction edges were within about 0.8 eV, as often high as low. MgO's was about 3 eV too low, and that of an oxide of Al and Ti 1.5 eV too high. So a change in the barrier for electrons between insulators was no better than predicting none.", "caveats": ["By our own rule, a cell is partly crystallised if its cations' strongest Bragg peak is over half a perfect crystal's. Glassy ones have 0.15 to 0.4 of it, and some lie between.", "The hybrid's gaps of these glasses can miss those of real films by about 2 eV either way. Silica's is 9.9 eV against a measured 8.9 (Afanas'ev and Stesmans, 2000), and MgO's barriers on GaN are 2.3 eV for holes and 0.1 for electrons, against a measured 1.2 and 2.8 (Supardan and colleagues, 2019)."], "against_photoemission": "This very pair wasn't compared. In the check's TiO₂ on GaN, the insulator's conduction edge over the channel's valence edge is 0.53 eV above one group's measured value, and the barrier for holes is 0.34 eV above one group's measured value. This design may miss by another amount.", "quench_ps": 13.8, "partly_crystallised": false, "strongest_bragg_peak_of_the_cations": 0.209, "barriers_ev": {"electrons": 0.487, "holes": 1.127}, "r2scan_gap_at_one_k_point_ev": 2.355, "largest_force_left_ev_angstrom": 0.68, "structure_from_learned_potential": {"lattice_angstrom": [[9.567, 5.524, 0.0], [-9.567, 5.524, 0.0], [0.0, 0.0, 46.277]], "sites_fractional": [["Ga", 0.0007, 0.4994, 0.6048], ["Ga", 0.1677, 0.8345, 0.6059], ["Ga", 0.9988, 0.9981, 0.6061], ["Ga", 0.1649, 0.3321, 0.6052], ["Ga", 0.3303, 0.6694, 0.6075], ["Ga", 0.3303, 0.1643, 0.6084], ["Ga", 0.4964, 0.4996, 0.6068], ["Ga", 0.6671, 0.8355, 0.6063], ["Ga", 0.5085, 0.007, 0.6097], ["Ga", 0.6667, 0.3357, 0.603], ["Ga", 0.8302, 0.6644, 0.607], ["Ga", 0.8307, 0.1668, 0.6039], ["N", 0.1658, 0.6678, 0.5919], ["N", 0.3387, 0.0021, 0.5938], ["N", 0.1662, 0.1657, 0.5925], ["N", 0.332, 0.5028, 0.5933], ["N", 0.499, 0.8359, 0.5938], ["N", 0.4944, 0.3321, 0.5927], ["N", 0.6636, 0.6667, 0.5929], ["N", 0.8345, 0.0007, 0.592], ["N", 0.6661, 0.1685, 0.5911], ["N", 0.8354, 0.5024, 0.5916], ["N", 0.9975, 0.8296, 0.5926], ["N", 0.9994, 0.3318, 0.591], ["Ga", 0.167, 0.6671, 0.5501], ["Ga", 0.3351, 0.0008, 0.5512], ["Ga", 0.1669, 0.1662, 0.5505], ["Ga", 0.3334, 0.5009, 0.5506], ["Ga", 0.4997, 0.8342, 0.5512], ["Ga", 0.4979, 0.3327, 0.5504], ["Ga", 0.6663, 0.6667, 0.5506], ["Ga", 0.8339, 0.9999, 0.55], ["Ga", 0.6658, 0.1659, 0.5496], ["Ga", 0.8342, 0.5009, 0.5498], ["Ga", 0.9996, 0.8323, 0.5505], ["Ga", 0.0001, 0.3331, 0.5496], ["N", 0.0, 0.5, 0.5363], ["N", 0.1667, 0.8333, 0.5363], ["N", 0.0, 0.0, 0.5363], ["N", 0.1667, 0.3333, 0.5363], ["N", 0.3333, 0.6667, 0.5363], ["N", 0.3333, 0.1667, 0.5363], ["N", 0.5, 0.5, 0.5363], ["N", 0.6667, 0.8333, 0.5363], ["N", 0.5, 0.0, 0.5363], ["N", 0.6667, 0.3333, 0.5363], ["N", 0.8333, 0.6667, 0.5363], ["N", 0.8333, 0.1667, 0.5363], ["Ga", 0.0, 0.5, 0.4941], ["Ga", 0.1667, 0.8333, 0.4941], ["Ga", 0.0, 0.0, 0.4941], ["Ga", 0.1667, 0.3333, 0.4941], ["Ga", 0.3333, 0.6667, 0.4941], ["Ga", 0.3333, 0.1667, 0.4941], ["Ga", 0.5, 0.5, 0.4941], ["Ga", 0.6667, 0.8333, 0.4941], ["Ga", 0.5, 0.0, 0.4941], ["Ga", 0.6667, 0.3333, 0.4941], ["Ga", 0.8333, 0.6667, 0.4941], ["Ga", 0.8333, 0.1667, 0.4941], ["N", 0.1667, 0.6667, 0.4802], ["N", 0.3333, 1.0, 0.4802], ["N", 0.1667, 0.1667, 0.4802], ["N", 0.3333, 0.5, 0.4802], ["N", 0.5, 0.8333, 0.4802], ["N", 0.5, 0.3333, 0.4802], ["N", 0.6667, 0.6667, 0.4802], ["N", 0.8333, 1.0, 0.4802], ["N", 0.6667, 0.1667, 0.4802], ["N", 0.8333, 0.5, 0.4802], ["N", 0.0, 0.8333, 0.4802], ["N", 1.0, 0.3333, 0.4802], ["Ga", 0.1667, 0.6667, 0.4379], ["Ga", 0.3333, 1.0, 0.4379], ["Ga", 0.1667, 0.1667, 0.4379], ["Ga", 0.3333, 0.5, 0.4379], ["Ga", 0.5, 0.8333, 0.4379], ["Ga", 0.5, 0.3333, 0.4379], ["Ga", 0.6667, 0.6667, 0.4379], ["Ga", 0.8333, 1.0, 0.4379], ["Ga", 0.6667, 0.1667, 0.4379], ["Ga", 0.8333, 0.5, 0.4379], ["Ga", 0.0, 0.8333, 0.4379], ["Ga", 1.0, 0.3333, 0.4379], ["N", 0.0, 0.5, 0.4241], ["N", 0.1667, 0.8333, 0.4241], ["N", 0.0, 0.0, 0.4241], ["N", 0.1667, 0.3333, 0.4241], ["N", 0.3333, 0.6667, 0.4241], ["N", 0.3333, 0.1667, 0.4241], ["N", 0.5, 0.5, 0.4241], ["N", 0.6667, 0.8333, 0.4241], ["N", 0.5, 0.0, 0.4241], ["N", 0.6667, 0.3333, 0.4241], ["N", 0.8333, 0.6667, 0.4241], ["N", 0.8333, 0.1667, 0.4241], ["Ga", 0.0, 0.5, 0.3818], ["Ga", 0.1667, 0.8333, 0.3818], ["Ga", 0.0, 0.0, 0.3818], ["Ga", 0.1667, 0.3333, 0.3818], ["Ga", 0.3333, 0.6667, 0.3818], ["Ga", 0.3333, 0.1667, 0.3818], ["Ga", 0.5, 0.5, 0.3818], ["Ga", 0.6667, 0.8333, 0.3818], ["Ga", 0.5, 0.0, 0.3818], ["Ga", 0.6667, 0.3333, 0.3818], ["Ga", 0.8333, 0.6667, 0.3818], ["Ga", 0.8333, 0.1667, 0.3818], ["N", 0.1667, 0.6667, 0.368], ["N", 0.3333, 1.0, 0.368], ["N", 0.1667, 0.1667, 0.368], ["N", 0.3333, 0.5, 0.368], ["N", 0.5, 0.8333, 0.368], ["N", 0.5, 0.3333, 0.368], ["N", 0.6667, 0.6667, 0.368], ["N", 0.8333, 1.0, 0.368], ["N", 0.6667, 0.1667, 0.368], ["N", 0.8333, 0.5, 0.368], ["N", 0.0, 0.8333, 0.368], ["N", 1.0, 0.3333, 0.368], ["H", 0.3333, 1.0, 0.3459], ["H", 0.1667, 0.1667, 0.3459], ["H", 0.3333, 0.5, 0.3459], ["H", 0.5, 0.8333, 0.3459], ["H", 0.6667, 0.6667, 0.3459], ["H", 0.6667, 0.1667, 0.3459], ["H", 0.8333, 0.5, 0.3459], ["H", 0.0, 0.8333, 0.3459], ["H", 1.0, 0.3333, 0.3459], ["Ga", 0.001, 0.5007, 0.9981], ["Ga", 0.1643, 0.8346, 0.0], ["Ga", 0.9998, 0.0035, 0.0022], ["Ga", 0.164, 0.3336, 0.0017], ["Ga", 0.3306, 0.666, 0.0025], ["Ga", 0.3323, 0.1694, 0.0025], ["Ga", 0.4961, 0.5038, 0.0008], ["Ga", 0.6625, 0.8362, 0.998], ["Ga", 0.4956, 0.0011, 0.9998], ["Ga", 0.6642, 0.3455, 0.9974], ["Ga", 0.8342, 0.6733, 0.9997], ["Ga", 0.8318, 0.1702, 0.9995], ["N", 0.163, 0.6677, 0.0139], ["N", 0.3299, 0.0001, 0.014], ["N", 0.1649, 0.1686, 0.0158], ["N", 0.33, 0.4991, 0.0152], ["N", 0.4976, 0.835, 0.0142], ["N", 0.4994, 0.3385, 0.0143], ["N", 0.6665, 0.672, 0.0134], ["N", 0.8299, 0.0021, 0.013], ["N", 0.6639, 0.1741, 0.0115], ["N", 0.8362, 0.5051, 0.0121], ["N", 0.9992, 0.8354, 0.0145], ["N", 0.9974, 0.3359, 0.0142], ["Ga", 0.1653, 0.6663, 0.056], ["Ga", 0.3328, 0.9994, 0.0562], ["Ga", 0.1665, 0.167, 0.057], ["Ga", 0.3331, 0.4994, 0.0568], ["Ga", 0.5002, 0.8336, 0.0561], ["Ga", 0.5008, 0.3344, 0.0562], ["Ga", 0.667, 0.668, 0.0557], ["Ga", 0.8322, 0.0, 0.0557], ["Ga", 0.6663, 0.1683, 0.0549], ["Ga", 0.834, 0.5005, 0.0551], ["Ga", 0.9999, 0.8332, 0.0563], ["Ga", 0.9997, 0.334, 0.0561], ["N", 0.0, 0.5, 0.07], ["N", 0.1667, 0.8333, 0.07], ["N", 0.0, 0.0, 0.07], ["N", 0.1667, 0.3333, 0.07], ["N", 0.3333, 0.6667, 0.07], ["N", 0.3333, 0.1667, 0.07], ["N", 0.5, 0.5, 0.07], ["N", 0.6667, 0.8333, 0.07], ["N", 0.5, 0.0, 0.07], ["N", 0.6667, 0.3333, 0.07], ["N", 0.8333, 0.6667, 0.07], ["N", 0.8333, 0.1667, 0.07], ["Ga", 0.0, 0.5, 0.1122], ["Ga", 0.1667, 0.8333, 0.1122], ["Ga", 0.0, 0.0, 0.1122], ["Ga", 0.1667, 0.3333, 0.1122], ["Ga", 0.3333, 0.6667, 0.1122], ["Ga", 0.3333, 0.1667, 0.1122], ["Ga", 0.5, 0.5, 0.1122], ["Ga", 0.6667, 0.8333, 0.1122], ["Ga", 0.5, 0.0, 0.1122], ["Ga", 0.6667, 0.3333, 0.1122], ["Ga", 0.8333, 0.6667, 0.1122], ["Ga", 0.8333, 0.1667, 0.1122], ["N", 0.1667, 0.6667, 0.1261], ["N", 0.3333, 1.0, 0.1261], ["N", 0.1667, 0.1667, 0.1261], ["N", 0.3333, 0.5, 0.1261], ["N", 0.5, 0.8333, 0.1261], ["N", 0.5, 0.3333, 0.1261], ["N", 0.6667, 0.6667, 0.1261], ["N", 0.8333, 1.0, 0.1261], ["N", 0.6667, 0.1667, 0.1261], ["N", 0.8333, 0.5, 0.1261], ["N", 0.0, 0.8333, 0.1261], ["N", 1.0, 0.3333, 0.1261], ["Ga", 0.1667, 0.6667, 0.1684], ["Ga", 0.3333, 1.0, 0.1684], ["Ga", 0.1667, 0.1667, 0.1684], ["Ga", 0.3333, 0.5, 0.1684], ["Ga", 0.5, 0.8333, 0.1684], ["Ga", 0.5, 0.3333, 0.1684], ["Ga", 0.6667, 0.6667, 0.1684], ["Ga", 0.8333, 1.0, 0.1684], ["Ga", 0.6667, 0.1667, 0.1684], ["Ga", 0.8333, 0.5, 0.1684], ["Ga", 0.0, 0.8333, 0.1684], ["Ga", 1.0, 0.3333, 0.1684], ["N", 0.0, 0.5, 0.1822], ["N", 0.1667, 0.8333, 0.1822], ["N", 0.0, 0.0, 0.1822], ["N", 0.1667, 0.3333, 0.1822], ["N", 0.3333, 0.6667, 0.1822], ["N", 0.3333, 0.1667, 0.1822], ["N", 0.5, 0.5, 0.1822], ["N", 0.6667, 0.8333, 0.1822], ["N", 0.5, 0.0, 0.1822], ["N", 0.6667, 0.3333, 0.1822], ["N", 0.8333, 0.6667, 0.1822], ["N", 0.8333, 0.1667, 0.1822], ["Ga", 0.0, 0.5, 0.2245], ["Ga", 0.1667, 0.8333, 0.2245], ["Ga", 0.0, 0.0, 0.2245], ["Ga", 0.1667, 0.3333, 0.2245], ["Ga", 0.3333, 0.6667, 0.2245], ["Ga", 0.3333, 0.1667, 0.2245], ["Ga", 0.5, 0.5, 0.2245], ["Ga", 0.6667, 0.8333, 0.2245], ["Ga", 0.5, 0.0, 0.2245], ["Ga", 0.6667, 0.3333, 0.2245], ["Ga", 0.8333, 0.6667, 0.2245], ["Ga", 0.8333, 0.1667, 0.2245], ["N", 0.1667, 0.6667, 0.2383], ["N", 0.3333, 1.0, 0.2383], ["N", 0.1667, 0.1667, 0.2383], ["N", 0.3333, 0.5, 0.2383], ["N", 0.5, 0.8333, 0.2383], ["N", 0.5, 0.3333, 0.2383], ["N", 0.6667, 0.6667, 0.2383], ["N", 0.8333, 1.0, 0.2383], ["N", 0.6667, 0.1667, 0.2383], ["N", 0.8333, 0.5, 0.2383], ["N", 0.0, 0.8333, 0.2383], ["N", 1.0, 0.3333, 0.2383], ["H", 0.3333, 1.0, 0.2604], ["H", 0.1667, 0.1667, 0.2604], ["H", 0.3333, 0.5, 0.2604], ["H", 0.5, 0.8333, 0.2604], ["H", 0.6667, 0.6667, 0.2604], ["H", 0.6667, 0.1667, 0.2604], ["H", 0.8333, 0.5, 0.2604], ["H", 0.0, 0.8333, 0.2604], ["H", 1.0, 0.3333, 0.2604], ["Ti", 0.0104, 0.1579, 0.7166], ["Ti", 0.2182, 0.2158, 0.7795], ["Ti", 0.7639, 0.1634, 0.8828], ["O", 0.6434, 0.8583, 0.9589], ["O", 0.0161, 0.9137, 0.8633], ["Ti", 0.9743, 0.4405, 0.7199], ["O", 0.3624, 0.3295, 0.7038], ["O", 0.0197, 0.4907, 0.9567], ["Ti", 0.6922, 0.9842, 0.6723], ["O", 0.9194, 0.6463, 0.8481], ["O", 0.9731, 0.7888, 0.7496], ["O", 0.0914, 0.345, 0.698], ["O", 0.8695, 0.7969, 0.8022], ["O", 0.4548, 0.7125, 0.751], ["Ti", 0.9862, 0.0339, 0.8883], ["O", 0.1361, 0.8058, 0.9597], ["O", 0.1519, 0.3283, 0.6453], ["O", 0.7823, 0.6228, 0.6455], ["O", 0.0555, 0.2056, 0.9133], ["O", 0.556, 0.5515, 0.8003], ["O", 0.3269, 0.3364, 0.9164], ["Ti", 0.5625, 0.3764, 0.7875], ["O", 0.3678, 0.0756, 0.8462], ["O", 0.6925, 0.2213, 0.8516], ["O", 0.0056, 0.9716, 0.645], ["O", 0.6353, 0.8551, 0.7028], ["O", 0.0142, 0.4775, 0.6437], ["O", 0.6188, 0.4224, 0.7464], ["O", 0.7419, 0.5644, 0.9027], ["O", 0.8873, 0.5364, 0.7279], ["O", 0.8562, 0.1964, 0.7963], ["Ti", 0.4643, 0.2831, 0.7239], ["Ti", 0.641, 0.4974, 0.6661], ["O", 0.1055, 0.0893, 0.6998], ["Ti", 0.9892, 0.3167, 0.9377], ["O", 0.596, 0.2373, 0.7953], ["Ti", 0.5496, 0.9156, 0.936], ["Ti", 0.9699, 0.9261, 0.7751], ["O", 0.6735, 0.8934, 0.7936], ["Ti", 0.2238, 0.3494, 0.8898], ["O", 0.8913, 0.3097, 0.9041], ["Ti", 0.0418, 0.3654, 0.7786], ["O", 0.6605, 0.3452, 0.6425], ["O", 0.3094, 0.6777, 0.6471], ["O", 0.1496, 0.873, 0.6972], ["Sc", 0.3028, 0.4266, 0.6771], ["O", 0.5994, 0.3266, 0.6929], ["Sc", 0.1834, 0.0612, 0.8414], ["O", 0.618, 0.0911, 0.6991], ["O", 0.8878, 0.0113, 0.7528], ["O", 0.3915, 0.283, 0.7629], ["Sc", 0.79, 0.3321, 0.8135], ["O", 0.1767, 0.8421, 0.646], ["O", 0.3783, 0.5888, 0.7049], ["Ti", 0.785, 0.6303, 0.8237], ["Sc", 0.1634, 0.6656, 0.9353], ["Ti", 0.7576, 0.0511, 0.7716], ["O", 0.1517, 0.1891, 0.8659], ["Ti", 0.6723, 0.2359, 0.6715], ["O", 0.3004, 0.6302, 0.9635], ["Ti", 0.9878, 0.3239, 0.6619], ["O", 0.5005, 0.5442, 0.9615], ["O", 0.5162, 0.3355, 0.876], ["O", 0.831, 0.7046, 0.9593], ["O", 0.296, 0.1355, 0.6479], ["O", 0.1411, 0.5189, 0.7501], ["Ti", 0.5701, 0.6888, 0.7181], ["Ti", 0.5527, 0.7136, 0.7838], ["Ti", 0.4794, 0.9857, 0.7247], ["O", 0.9114, 0.2909, 0.7447], ["O", 0.8274, 0.1813, 0.6443], ["Ti", 0.7891, 0.5984, 0.7492], ["O", 0.4817, 0.4811, 0.6478], ["O", 0.0354, 0.7273, 0.9084], ["O", 0.1444, 0.0252, 0.9162], ["O", 0.146, 0.3077, 0.9619], ["O", 0.1623, 0.0302, 0.759], ["Ti", 0.3821, 0.5831, 0.9333], ["O", 0.2766, 0.8232, 0.7461], ["O", 0.6946, 0.6642, 0.855], ["O", 0.2059, 0.4913, 0.9129], ["O", 0.0325, 0.007, 0.9628], ["O", 0.8553, 0.3443, 0.6877], ["O", 0.2032, 0.3669, 0.8011], ["O", 0.8856, 0.8563, 0.9094], ["O", 0.4751, 0.9824, 0.9605], ["Ti", 0.0237, 0.8698, 0.9375], ["O", 0.0884, 0.067, 0.8044], ["Ti", 0.1952, 0.182, 0.9421], ["O", 0.8664, 0.0905, 0.6915], ["Ti", 0.3736, 0.4745, 0.821], ["O", 0.6005, 0.0291, 0.7546], ["O", 0.4034, 0.6445, 0.8093], ["Ti", 0.2363, 0.7498, 0.672], ["O", 0.6767, 0.6944, 0.7519], ["O", 0.8541, 0.196, 0.9598], ["O", 0.854, 0.0663, 0.8732], ["O", 0.3731, 0.472, 0.8617], ["O", 0.5649, 0.046, 0.6485], ["Ti", 0.9075, 0.7232, 0.8831], ["Ti", 0.6697, 0.5635, 0.9416], ["O", 0.3812, 0.8333, 0.6982], ["Ti", 0.1472, 0.0021, 0.6671], ["O", 0.7885, 0.537, 0.7853], ["Ti", 0.5208, 0.2422, 0.8447], ["O", 0.1384, 0.6093, 0.6998], ["O", 0.394, 0.2979, 0.817], ["O", 0.6699, 0.4306, 0.8287], ["O", 0.6862, 0.8711, 0.6452], ["O", 0.6335, 0.0452, 0.9067], ["O", 0.4012, 0.7531, 0.9189], ["O", 0.3262, 0.1834, 0.9633], ["O", 0.9921, 0.4566, 0.8016], ["O", 0.1208, 0.2497, 0.7534], ["Ti", 0.2817, 0.6622, 0.7297], ["O", 0.6609, 0.4201, 0.9605], ["Ti", 0.1649, 0.8958, 0.7354], ["Ti", 0.5764, 0.5248, 0.8795], ["O", 0.5406, 0.6002, 0.9113], ["O", 0.3885, 0.0855, 0.7252], ["O", 0.6467, 0.5973, 0.6984]]}, "structure_after_r2scan": {"lattice_angstrom": [[9.567, 5.524, 0.0], [-9.567, 5.524, 0.0], [0.0, 0.0, 46.277]], "sites_fractional": [["Ga", 0.9998, 0.4972, 0.6051], ["Ga", 0.1661, 0.8317, 0.6058], ["Ga", 0.0001, 0.9969, 0.6066], ["Ga", 0.1648, 0.33, 0.6053], ["Ga", 0.3303, 0.668, 0.6067], ["Ga", 0.3309, 0.1641, 0.6076], ["Ga", 0.4976, 0.497, 0.6074], ["Ga", 0.6659, 0.8352, 0.6072], ["Ga", 0.5007, 0.0059, 0.6065], ["Ga", 0.6688, 0.3341, 0.6027], ["Ga", 0.8298, 0.6633, 0.6067], ["Ga", 0.8294, 0.1641, 0.6043], ["N", 0.1646, 0.6655, 0.5919], ["N", 0.3321, 0.9999, 0.5925], ["N", 0.1659, 0.1643, 0.5923], ["N", 0.3331, 0.5007, 0.5936], ["N", 0.4987, 0.8359, 0.5935], ["N", 0.4972, 0.3311, 0.5927], ["N", 0.6625, 0.666, 0.5934], ["N", 0.8344, 0.9989, 0.5927], ["N", 0.6667, 0.1665, 0.5905], ["N", 0.8364, 0.5022, 0.5913], ["N", 0.997, 0.8286, 0.5927], ["N", 0.9984, 0.3293, 0.5914], ["Ga", 0.1665, 0.6669, 0.5501], ["Ga", 0.3334, 0.0003, 0.5505], ["Ga", 0.1666, 0.1661, 0.5504], ["Ga", 0.3337, 0.5005, 0.5508], ["Ga", 0.5, 0.834, 0.5509], ["Ga", 0.4985, 0.3327, 0.5503], ["Ga", 0.6661, 0.6667, 0.5508], ["Ga", 0.8338, 0.9997, 0.5504], ["Ga", 0.6665, 0.1662, 0.5492], ["Ga", 0.8347, 0.5013, 0.5497], ["Ga", 0.9995, 0.8324, 0.5505], ["Ga", 0.9999, 0.3327, 0.5498], ["N", 0.0, 0.5, 0.5363], ["N", 0.1667, 0.8333, 0.5363], ["N", 0.0, 0.0, 0.5363], ["N", 0.1667, 0.3333, 0.5363], ["N", 0.3333, 0.6667, 0.5363], ["N", 0.3333, 0.1667, 0.5363], ["N", 0.5, 0.5, 0.5363], ["N", 0.6667, 0.8333, 0.5363], ["N", 0.5, 0.0, 0.5363], ["N", 0.6667, 0.3333, 0.5363], ["N", 0.8333, 0.6667, 0.5363], ["N", 0.8333, 0.1667, 0.5363], ["Ga", 0.0, 0.5, 0.4941], ["Ga", 0.1667, 0.8333, 0.4941], ["Ga", 0.0, 0.0, 0.4941], ["Ga", 0.1667, 0.3333, 0.4941], ["Ga", 0.3333, 0.6667, 0.4941], ["Ga", 0.3333, 0.1667, 0.4941], ["Ga", 0.5, 0.5, 0.4941], ["Ga", 0.6667, 0.8333, 0.4941], ["Ga", 0.5, 0.0, 0.4941], ["Ga", 0.6667, 0.3333, 0.4941], ["Ga", 0.8333, 0.6667, 0.4941], ["Ga", 0.8333, 0.1667, 0.4941], ["N", 0.1667, 0.6667, 0.4802], ["N", 0.3333, 1.0, 0.4802], ["N", 0.1667, 0.1667, 0.4802], ["N", 0.3333, 0.5, 0.4802], ["N", 0.5, 0.8333, 0.4802], ["N", 0.5, 0.3333, 0.4802], ["N", 0.6667, 0.6667, 0.4802], ["N", 0.8333, 1.0, 0.4802], ["N", 0.6667, 0.1667, 0.4802], ["N", 0.8333, 0.5, 0.4802], ["N", 0.0, 0.8333, 0.4802], ["N", 1.0, 0.3333, 0.4802], ["Ga", 0.1667, 0.6667, 0.4379], ["Ga", 0.3333, 1.0, 0.4379], ["Ga", 0.1667, 0.1667, 0.4379], ["Ga", 0.3333, 0.5, 0.4379], ["Ga", 0.5, 0.8333, 0.4379], ["Ga", 0.5, 0.3333, 0.4379], ["Ga", 0.6667, 0.6667, 0.4379], ["Ga", 0.8333, 1.0, 0.4379], ["Ga", 0.6667, 0.1667, 0.4379], ["Ga", 0.8333, 0.5, 0.4379], ["Ga", 0.0, 0.8333, 0.4379], ["Ga", 1.0, 0.3333, 0.4379], ["N", 0.0, 0.5, 0.4241], ["N", 0.1667, 0.8333, 0.4241], ["N", 0.0, 0.0, 0.4241], ["N", 0.1667, 0.3333, 0.4241], ["N", 0.3333, 0.6667, 0.4241], ["N", 0.3333, 0.1667, 0.4241], ["N", 0.5, 0.5, 0.4241], ["N", 0.6667, 0.8333, 0.4241], ["N", 0.5, 0.0, 0.4241], ["N", 0.6667, 0.3333, 0.4241], ["N", 0.8333, 0.6667, 0.4241], ["N", 0.8333, 0.1667, 0.4241], ["Ga", 0.0, 0.5, 0.3818], ["Ga", 0.1667, 0.8333, 0.3818], ["Ga", 0.0, 0.0, 0.3818], ["Ga", 0.1667, 0.3333, 0.3818], ["Ga", 0.3333, 0.6667, 0.3818], ["Ga", 0.3333, 0.1667, 0.3818], ["Ga", 0.5, 0.5, 0.3818], ["Ga", 0.6667, 0.8333, 0.3818], ["Ga", 0.5, 0.0, 0.3818], ["Ga", 0.6667, 0.3333, 0.3818], ["Ga", 0.8333, 0.6667, 0.3818], ["Ga", 0.8333, 0.1667, 0.3818], ["N", 0.1667, 0.6667, 0.368], ["N", 0.3333, 1.0, 0.368], ["N", 0.1667, 0.1667, 0.368], ["N", 0.3333, 0.5, 0.368], ["N", 0.5, 0.8333, 0.368], ["N", 0.5, 0.3333, 0.368], ["N", 0.6667, 0.6667, 0.368], ["N", 0.8333, 1.0, 0.368], ["N", 0.6667, 0.1667, 0.368], ["N", 0.8333, 0.5, 0.368], ["N", 0.0, 0.8333, 0.368], ["N", 1.0, 0.3333, 0.368], ["H", 0.3333, 1.0, 0.3459], ["H", 0.1667, 0.1667, 0.3459], ["H", 0.3333, 0.5, 0.3459], ["H", 0.5, 0.8333, 0.3459], ["H", 0.6667, 0.6667, 0.3459], ["H", 0.6667, 0.1667, 0.3459], ["H", 0.8333, 0.5, 0.3459], ["H", 0.0, 0.8333, 0.3459], ["H", 1.0, 0.3333, 0.3459], ["Ga", 0.003, 0.4973, 0.9992], ["Ga", 0.1656, 0.8333, 0.0013], ["Ga", 0.002, 0.0018, 0.0023], ["Ga", 0.1673, 0.3311, 0.0019], ["Ga", 0.3338, 0.6662, 0.0001], ["Ga", 0.3357, 0.168, 0.0035], ["Ga", 0.5004, 0.505, 0.0001], ["Ga", 0.6676, 0.8361, 0.999], ["Ga", 0.4981, 0.9988, 0.9993], ["Ga", 0.6659, 0.3421, 0.9978], ["Ga", 0.8355, 0.6712, 0.9998], ["Ga", 0.8347, 0.1681, 0.9998], ["N", 0.1665, 0.6657, 0.0136], ["N", 0.3332, 0.9981, 0.0144], ["N", 0.1674, 0.1667, 0.016], ["N", 0.3329, 0.5001, 0.0141], ["N", 0.5001, 0.8331, 0.0139], ["N", 0.5022, 0.3393, 0.0143], ["N", 0.6694, 0.6709, 0.0138], ["N", 0.8338, 0.002, 0.0137], ["N", 0.6666, 0.1721, 0.0115], ["N", 0.838, 0.5033, 0.0123], ["N", 0.0, 0.8335, 0.0148], ["N", 0.0004, 0.3332, 0.0145], ["Ga", 0.1667, 0.6661, 0.0559], ["Ga", 0.3335, 0.9991, 0.0564], ["Ga", 0.1665, 0.1668, 0.0572], ["Ga", 0.3337, 0.5003, 0.0562], ["Ga", 0.5001, 0.8331, 0.0558], ["Ga", 0.5012, 0.3351, 0.0562], ["Ga", 0.6672, 0.6678, 0.0558], ["Ga", 0.833, 0.0001, 0.056], ["Ga", 0.6665, 0.1679, 0.055], ["Ga", 0.8341, 0.5005, 0.0552], ["Ga", 0.9997, 0.8329, 0.0566], ["Ga", 0.0, 0.3336, 0.0563], ["N", 0.0, 0.5, 0.07], ["N", 0.1667, 0.8333, 0.07], ["N", 0.0, 0.0, 0.07], ["N", 0.1667, 0.3333, 0.07], ["N", 0.3333, 0.6667, 0.07], ["N", 0.3333, 0.1667, 0.07], ["N", 0.5, 0.5, 0.07], ["N", 0.6667, 0.8333, 0.07], ["N", 0.5, 0.0, 0.07], ["N", 0.6667, 0.3333, 0.07], ["N", 0.8333, 0.6667, 0.07], ["N", 0.8333, 0.1667, 0.07], ["Ga", 0.0, 0.5, 0.1122], ["Ga", 0.1667, 0.8333, 0.1122], ["Ga", 0.0, 0.0, 0.1122], ["Ga", 0.1667, 0.3333, 0.1122], ["Ga", 0.3333, 0.6667, 0.1122], ["Ga", 0.3333, 0.1667, 0.1122], ["Ga", 0.5, 0.5, 0.1122], ["Ga", 0.6667, 0.8333, 0.1122], ["Ga", 0.5, 0.0, 0.1122], ["Ga", 0.6667, 0.3333, 0.1122], ["Ga", 0.8333, 0.6667, 0.1122], ["Ga", 0.8333, 0.1667, 0.1122], ["N", 0.1667, 0.6667, 0.1261], ["N", 0.3333, 1.0, 0.1261], ["N", 0.1667, 0.1667, 0.1261], ["N", 0.3333, 0.5, 0.1261], ["N", 0.5, 0.8333, 0.1261], ["N", 0.5, 0.3333, 0.1261], ["N", 0.6667, 0.6667, 0.1261], ["N", 0.8333, 1.0, 0.1261], ["N", 0.6667, 0.1667, 0.1261], ["N", 0.8333, 0.5, 0.1261], ["N", 0.0, 0.8333, 0.1261], ["N", 1.0, 0.3333, 0.1261], ["Ga", 0.1667, 0.6667, 0.1684], ["Ga", 0.3333, 1.0, 0.1684], ["Ga", 0.1667, 0.1667, 0.1684], ["Ga", 0.3333, 0.5, 0.1684], ["Ga", 0.5, 0.8333, 0.1684], ["Ga", 0.5, 0.3333, 0.1684], ["Ga", 0.6667, 0.6667, 0.1684], ["Ga", 0.8333, 1.0, 0.1684], ["Ga", 0.6667, 0.1667, 0.1684], ["Ga", 0.8333, 0.5, 0.1684], ["Ga", 0.0, 0.8333, 0.1684], ["Ga", 1.0, 0.3333, 0.1684], ["N", 0.0, 0.5, 0.1822], ["N", 0.1667, 0.8333, 0.1822], ["N", 0.0, 0.0, 0.1822], ["N", 0.1667, 0.3333, 0.1822], ["N", 0.3333, 0.6667, 0.1822], ["N", 0.3333, 0.1667, 0.1822], ["N", 0.5, 0.5, 0.1822], ["N", 0.6667, 0.8333, 0.1822], ["N", 0.5, 0.0, 0.1822], ["N", 0.6667, 0.3333, 0.1822], ["N", 0.8333, 0.6667, 0.1822], ["N", 0.8333, 0.1667, 0.1822], ["Ga", 0.0, 0.5, 0.2245], ["Ga", 0.1667, 0.8333, 0.2245], ["Ga", 0.0, 0.0, 0.2245], ["Ga", 0.1667, 0.3333, 0.2245], ["Ga", 0.3333, 0.6667, 0.2245], ["Ga", 0.3333, 0.1667, 0.2245], ["Ga", 0.5, 0.5, 0.2245], ["Ga", 0.6667, 0.8333, 0.2245], ["Ga", 0.5, 0.0, 0.2245], ["Ga", 0.6667, 0.3333, 0.2245], ["Ga", 0.8333, 0.6667, 0.2245], ["Ga", 0.8333, 0.1667, 0.2245], ["N", 0.1667, 0.6667, 0.2383], ["N", 0.3333, 1.0, 0.2383], ["N", 0.1667, 0.1667, 0.2383], ["N", 0.3333, 0.5, 0.2383], ["N", 0.5, 0.8333, 0.2383], ["N", 0.5, 0.3333, 0.2383], ["N", 0.6667, 0.6667, 0.2383], ["N", 0.8333, 1.0, 0.2383], ["N", 0.6667, 0.1667, 0.2383], ["N", 0.8333, 0.5, 0.2383], ["N", 0.0, 0.8333, 0.2383], ["N", 1.0, 0.3333, 0.2383], ["H", 0.3333, 1.0, 0.2604], ["H", 0.1667, 0.1667, 0.2604], ["H", 0.3333, 0.5, 0.2604], ["H", 0.5, 0.8333, 0.2604], ["H", 0.6667, 0.6667, 0.2604], ["H", 0.6667, 0.1667, 0.2604], ["H", 0.8333, 0.5, 0.2604], ["H", 0.0, 0.8333, 0.2604], ["H", 1.0, 0.3333, 0.2604], ["Ti", 0.0413, 0.1623, 0.7172], ["Ti", 0.2339, 0.1832, 0.7803], ["Ti", 0.8048, 0.1753, 0.8849], ["O", 0.6677, 0.8671, 0.9599], ["O", 0.0396, 0.9042, 0.8633], ["Ti", 0.9851, 0.4212, 0.7204], ["O", 0.3875, 0.3265, 0.7084], ["O", 0.0286, 0.4814, 0.9585], ["Ti", 0.7213, 0.9565, 0.6794], ["O", 0.9381, 0.6243, 0.8498], ["O", 0.9851, 0.7584, 0.7506], ["O", 0.1081, 0.3388, 0.6979], ["O", 0.868, 0.7494, 0.7997], ["O", 0.4611, 0.6826, 0.7505], ["Ti", 0.0068, 0.0277, 0.8881], ["O", 0.132, 0.799, 0.9616], ["O", 0.1519, 0.3189, 0.6452], ["O", 0.7861, 0.6233, 0.6454], ["O", 0.071, 0.1983, 0.9139], ["O", 0.537, 0.5062, 0.7962], ["O", 0.3373, 0.2962, 0.916], ["Ti", 0.5525, 0.3389, 0.7899], ["O", 0.3962, 0.0745, 0.8513], ["O", 0.7365, 0.2346, 0.8539], ["O", 0.0141, 0.9724, 0.6456], ["O", 0.6651, 0.8261, 0.7077], ["O", 0.0143, 0.4704, 0.644], ["O", 0.6341, 0.3961, 0.7508], ["O", 0.7631, 0.5568, 0.9035], ["O", 0.8962, 0.5055, 0.7365], ["O", 0.8628, 0.1642, 0.7951], ["Ti", 0.4945, 0.2713, 0.7236], ["Ti", 0.6529, 0.4812, 0.6645], ["O", 0.1416, 0.1071, 0.6978], ["Ti", 0.0069, 0.3083, 0.9398], ["O", 0.6036, 0.2198, 0.8058], ["Ti", 0.5819, 0.9307, 0.9367], ["Ti", 0.9822, 0.8986, 0.7754], ["O", 0.6805, 0.8628, 0.7926], ["Ti", 0.2511, 0.3385, 0.891], ["O", 0.9325, 0.3255, 0.9049], ["Ti", 0.0662, 0.3481, 0.7763], ["O", 0.6923, 0.3519, 0.6421], ["O", 0.3053, 0.6755, 0.6459], ["O", 0.1667, 0.8721, 0.6975], ["Sc", 0.3066, 0.3866, 0.6775], ["O", 0.6075, 0.3012, 0.6912], ["Sc", 0.2139, 0.0585, 0.8421], ["O", 0.6303, 0.0515, 0.6941], ["O", 0.9056, 0.9861, 0.7537], ["O", 0.4028, 0.2335, 0.7634], ["Sc", 0.8142, 0.2989, 0.8125], ["O", 0.1833, 0.8439, 0.646], ["O", 0.3887, 0.5664, 0.7027], ["Ti", 0.7997, 0.6063, 0.8268], ["Sc", 0.1533, 0.6602, 0.9382], ["Ti", 0.7679, 0.0181, 0.7707], ["O", 0.1672, 0.1769, 0.8662], ["Ti", 0.6637, 0.201, 0.666], ["O", 0.3174, 0.6524, 0.9602], ["Ti", 0.9901, 0.3187, 0.662], ["O", 0.5151, 0.5505, 0.9609], ["O", 0.5504, 0.314, 0.8841], ["O", 0.8328, 0.6945, 0.9591], ["O", 0.3017, 0.1475, 0.6474], ["O", 0.1616, 0.5, 0.7491], ["Ti", 0.5792, 0.6486, 0.7192], ["Ti", 0.5521, 0.6816, 0.7833], ["Ti", 0.4909, 0.9628, 0.7232], ["O", 0.9364, 0.2637, 0.7433], ["O", 0.8183, 0.1758, 0.6451], ["Ti", 0.8041, 0.5697, 0.7579], ["O", 0.4876, 0.4622, 0.6481], ["O", 0.0418, 0.7213, 0.9104], ["O", 0.1478, 0.0108, 0.9171], ["O", 0.1574, 0.3029, 0.9624], ["O", 0.1722, 0.0014, 0.7578], ["Ti", 0.4161, 0.6051, 0.9311], ["O", 0.2997, 0.8084, 0.7447], ["O", 0.7392, 0.674, 0.8579], ["O", 0.2492, 0.49, 0.912], ["O", 0.0311, 0.9988, 0.963], ["O", 0.87, 0.3335, 0.6901], ["O", 0.2055, 0.3407, 0.8014], ["O", 0.8921, 0.8494, 0.9083], ["O", 0.486, 0.9792, 0.96], ["Ti", 0.0177, 0.8572, 0.9382], ["O", 0.0989, 0.031, 0.8045], ["Ti", 0.2008, 0.1668, 0.9428], ["O", 0.8949, 0.0817, 0.6916], ["Ti", 0.3741, 0.4456, 0.8209], ["O", 0.6203, 0.0118, 0.7523], ["O", 0.4129, 0.6218, 0.8109], ["Ti", 0.2373, 0.7423, 0.6719], ["O", 0.6811, 0.6564, 0.7532], ["O", 0.8631, 0.1876, 0.9601], ["O", 0.8779, 0.0667, 0.8734], ["O", 0.393, 0.4449, 0.8612], ["O", 0.5291, 0.0687, 0.6444], ["Ti", 0.9213, 0.7195, 0.8819], ["Ti", 0.6742, 0.5488, 0.9406], ["O", 0.3912, 0.8106, 0.6965], ["Ti", 0.1616, 0.0037, 0.666], ["O", 0.7869, 0.4831, 0.7937], ["Ti", 0.5577, 0.2325, 0.8509], ["O", 0.1407, 0.599, 0.7003], ["O", 0.3703, 0.2562, 0.8151], ["O", 0.629, 0.4307, 0.8374], ["O", 0.6759, 0.8651, 0.6461], ["O", 0.6716, 0.0694, 0.9092], ["O", 0.4663, 0.7724, 0.9151], ["O", 0.3296, 0.1678, 0.9646], ["O", 0.0072, 0.4309, 0.7999], ["O", 0.1459, 0.2322, 0.7538], ["Ti", 0.2964, 0.6397, 0.7263], ["O", 0.6631, 0.4074, 0.9604], ["Ti", 0.1709, 0.8626, 0.7356], ["Ti", 0.6043, 0.5014, 0.8778], ["O", 0.5451, 0.5654, 0.9093], ["O", 0.419, 0.0741, 0.7229], ["O", 0.6574, 0.5665, 0.6991]]}, "definitions": "The barrier for holes is the channel's valence edge less the insulator's, and that for electrons is the insulator's conduction edge less the channel's. By our own rule, the glass's valence edge passes over one filled level for every 20 anions, which in oxides usually puts it 0.2 to 0.7 eV under the highest, and with nitrogen can put it further. Its conduction edge passes over up to as many empty levels that are spread over fewer than ten atoms.", "run_times": ["r²SCAN and HSE06 on the channel's crystal (4 atoms): 11 s on 16 vCPUs (Intel Xeon).", "melt, quench and vibrations of the glass with PET-MAD, 6 runs (106 atoms): 1,578 to 1,669 s each on 4 vCPUs (AMD EPYC).", "r²SCAN relaxation of the glass in the DFT code, 6 runs (106 atoms): 140 to 824 s each on 16 vCPUs (AMD EPYC, Intel Xeon).", "levels of the glass in the DFT code, once with HSE06 and twice with dielectric-dependent PBE0, 6 runs (106 atoms): 296 to 1,146 s each on 16 vCPUs (AMD EPYC, Intel Xeon).", "melt and quench of the insulator on the channel with PET-MAD, 10 runs (289 atoms): 731 to 1,846 s each on 16 vCPUs (AMD EPYC, Intel Xeon).", "r²SCAN relaxation of the stack in the DFT code, 10 runs (379 atoms): 341 to 1,014 s each on 16 vCPUs (AMD EPYC, Intel Xeon)."]}